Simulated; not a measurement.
{"formula": "C6H7N3O3", "space_group": "P2_12_12_1", "property": "point defect", "of": {"defect": "H vacancy", "site": ["H", "4a", 0.0538, 0.3836, 0.3714]}, "method": {"name": "HSE06 supercell at one k-point, with the atoms held where r²SCAN+rVV10 left them after a search in PBEsol, and corrected for its size", "program": "VASP 6.6.1, with our DFT code for the band gap and the permittivities, and pydefect 0.10.1 for the correction"}, "notes": ["The remaining notes are on the crystal's structure and ground state.", "In a crystal of molecules, the gap in r²SCAN+rVV10 was typically 35 to 45% narrower than by G₀W₀ in our tests."], "caution": "Some of these results are doubtful; see the notes after them.", "values": {"host_band_gap_eV": 5.21, "stable_charges": [1, 0, -1], "transition_levels": [{"charges": "+1/0", "above_valence_band_eV": 1.55, "below_conduction_band_eV": 3.66}, {"charges": "0/-1", "above_valence_band_eV": 3.36, "below_conduction_band_eV": 1.85}]}, "structure": {"cell": {"a": 5.675, "b": 7.044, "c": 17.011}, "sites": [["C", "4a", 0.0541, 0.0091, 0.1188], ["C", "4a", 0.0587, 0.1445, 0.1883], ["C", "4a", 0.0552, 0.8134, 0.4147], ["C", "4a", 0.14, 0.228, 0.808], ["C", "4a", 0.1767, 0.6575, 0.27], ["C", "4a", 0.1949, 0.1344, 0.8857], ["H", "4a", -0.0033, 0.9101, 0.461], ["H", "4a", 0.008, 0.1571, 0.7724], ["H", "4a", 0.0538, 0.3836, 0.3714], ["H", "4a", 0.0653, 0.1743, 0.9301], ["H", "4a", 0.2024, 0.1196, 0.2293], ["H", "4a", 0.1777, 0.6366, 0.2069], ["H", "4a", 0.2326, 0.9691, 0.1015], ["O", "4a", 0.0514, 0.6227, 0.4423], ["O", "4a", 0.1055, 0.3219, 0.148], ["O", "4a", 0.1265, 0.4304, 0.8097], ["N", "4a", -0.0277, 0.2234, 0.5324], ["N", "4a", 0.1011, 0.8298, 0.9241], ["N", "4a", 0.1868, 0.9266, 0.8715]], "relaxed_in": "r²SCAN+rVV10", "starting_structure": "a measured one from the Crystallography Open Database"}, "ground_state": {"method": "r²SCAN+rVV10", "program": "our DFT code", "energy_above_hull_meV_per_atom": 459, "magnetic_order": "none"}, "notes_on_the_results": {"notes": ["Charges from +3 to −1 were calculated, in a supercell of 152 atoms whose images lie 9.0 Å apart. There, at one mean-value k-point, away from Γ, VASP relaxed ten defect structures with PBEsol, and then, with r²SCAN+rVV10, the best at each charge that the defect held. A relaxation stops, often at its first step in the second functional, once it is predicted to gain under 4 meV more in the first or 8 meV in the second, and that gain is counted. One that runs out of steps may have up to 50 meV left. The size correction (after Kumagai and Oba) uses a static permittivity taken as 2.8 to 3.1 by axis. In our DFT code's perturbation theory with r²SCAN a polar vibration is too near zero in frequency to fix the permittivity, and that vibration is taken as real and very soft. Of three sites it is on the one that is lowest at a charge of +1, by 0.51 and 1.58 eV in PBEsol. Its other charges were started only there, and on another site its levels may differ. Of the seven sites that H has, only three were calculated.", "VASP then ran HSE06 on three of the defect's structures and on the perfect cell, with the atoms held. Those are the states that were stable in r²SCAN or might become so, and the hybrid hasn't tested any other charge. The valence-band top is the perfect cell's highest level, moved by r²SCAN's step from its k-point to the true top, and the gap of 5.2 eV is HSE06's by our DFT code.", "As the Fermi level rises through the gap, the defect's charge goes from +1 to 0, then −1. (+1/0) lies 1.55 eV above the valence-band top and 3.66 eV below the conduction-band bottom. (0/−1) lies 3.36 eV above the valence-band top and 1.85 eV below the conduction-band bottom.", "Counting from the valence-band top, the study from r²SCAN+rVV10's energies, in the same gap, has (+1/0) at 1.46 eV; (0/−1) at 2.99 eV.", "At a charge of +1, one H atom nearby moves 1.6 Å, into the empty site (so that the vacancy is then on that atom's site), and then has 1 C at 1.09 Å. At a charge of 0, with one unpaired electron and 69% of the atoms' spin on one C, one H atom nearby moves 1.4 Å, into the empty site (so that the vacancy is then on that atom's site), and then has 1 C at 1.08 Å. At a charge of −1, one H atom nearby moves 1.2 Å, to lie between two empty sites, and then has 1 C at 1.08 Å, while 2 other H atoms move 0.6 to 0.9 Å.", "At a charge of +1 and 0 the vacancy has moved from the site that is named to a neighbouring one, which may be of another kind. Only the nearest neighbours are listed, so longer bonds may be left out.", "HSE06 often makes so wide a gap too narrow, by a few tenths of an eV or, in the widest, by over 2 eV, so levels may lie further from one edge or both than is given, and one just inside the true gap may be missed.", "The remaining notes are on the crystal's structure and ground state.", "The crystal's relaxation moved far from the starting structure.", "Its volume ends 8% smaller than in the measured structure from which it began. The calculation leaves out thermal and zero-point expansion."], "on_the_method": {"known_error": "This sort of defect wasn't checked systematically, but donors' levels deeper than 0.1 eV were 0.3 eV from measured ones on average, and anion vacancies' 0.5 eV."}}, "run_times": {"this_property": ["Our DFT code, r²SCAN single point (76 atoms, 12 k-points): 41 s on 4 vCPUs (Intel Xeon).", "Our DFT code, r²SCAN single point (76 atoms, 64 k-points): 64 s on 16 vCPUs (Intel Xeon).", "Our DFT code, r²SCAN single point with band energies, 4 runs (76 atoms): from 15 s (12 k-points, bands at 6 k-points) to 32 s (12 k-points, bands at 17 k-points) on 16 vCPUs (Intel Xeon), summing to 92 s.", "Our DFT code, HSE06 single point with band energies (76 atoms, 8 k-points, bands at 1 k-point): 2.8 min on 16 vCPUs (Intel Xeon).", "Our DFT code, r²SCAN DFPT Γ-point phonons, permittivity and Born charges with their ground state (76 atoms, 12 k-points, further k-points of its own for the field's response): 4.0 min on 16 vCPUs (Intel Xeon).", "pydefect, finite-size charge corrections, 11 runs: 1 to 4 s each on 4 vCPUs (AMD EPYC), summing to 25 s.", "Its runs, timed or not, include those on the perfect crystal, and the semilocal search for the defect's structures."]}}